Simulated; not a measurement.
{"material": "amorphous SiO₂/largely crystalline HfO₂ with an oxide layer of 75% In and 25% V", "family": "dipole layers between amorphous silica and largely crystalline hafnia", "design": {"dopant": "In", "codopant": "V", "share": 25}, "added_cations_1e14_per_cm2": {"In": 5.44, "V": 1.81}, "method": "Learned potentials made this structure. NEP89 quenched the two films, and PET-MAD relaxed them, and then, with every mass set to 25 u, melted the middle of the stack at 5000 K, held it at 3200 K for 4.5 ps, cooled it to 1400 K in 9 ps and then to 100 K, and relaxed it. r²SCAN at 500 eV (PAW, Γ point, dipole correction) then relaxed it for up to 12 steps, towards 0.12 eV/Å. Atoms tagged 0 stayed where the potentials put them, and those tagged 2 moved as one body. The undoped stacks' and crystalline oxides' values were calculated beforehand in the DFT code, with the same PAW files. A threshold shift is the vacuum step of a blank, which is the same stack with a layer of HfO₂, less this stack's.", "check_against_measurements": "This method missed its check: for six elements, differences between mean shifts were 0.32 V off, where 0.25 was allowed and predicting no change gives 0.44. That supports a large change's direction, and not its size. The other quantities are unchecked. No measured shift was compared for In. No measured shift was compared for V.", "limits": "There is no silicon channel, gate metal or fixed charge, and the layer was put at the interface by hand. The potentials have no explicit long-range electrostatics. PET-MAD's energies favour large dipoles more than r²SCAN's do, so it probably exaggerates differences between layers. The slab's free faces can set its gap. The melt's height is fixed by an assumed volume for each oxide, which the added thickness mostly repeats.", "note": "This is one small glass. Its step scatters from glass to glass by 0.6 to 1.2 V, depending on the layer, so only the mean of many is a prediction. A state's shares are as the DFT code divides it among the atoms, and another division would give other shares.", "zero_of_the_shifts": "The blank only adds HfO₂ to HfO₂, which should shift nothing, yet its vacuum step lies 0.26 ± 0.05 V from that of the stack with no layer, for an unknown cause. So the zero of these shifts is unsure by about that much, and those from the blank were mostly more negative than the measured ones. This layer's mean shift is negative from the blank and positive from the stack with no layer, so the calculation doesn't show which way it moves a threshold.", "threshold_shift_of_all_cells_V": {"mean": -0.093, "standard_error": 0.066, "cells": 123, "mean_from_the_stack_with_no_layer": 0.174}, "r2SCAN": {"vacuum_step_hafnia_less_silica_eV": -2.438, "slab_gap_eV": 1.63, "highest_filled_state_shares": {"O": 0.96, "Si": 0.04, "Hf": 0.0, "In": 0.0, "V": 0.0}, "lowest_empty_state_shares": {"O": 0.3, "Si": 0.01, "Hf": 0.02, "In": 0.02, "V": 0.66}, "threshold_shift_V": 0.743, "largest_force_left_eV_per_angstrom": 0.079, "dopants": {"In": {"effective_coordination_number": 4.39, "oxygen_bond_angstrom": 2.123, "share_of_its_oxygens_on_Si": 0.29, "share_of_its_oxygens_on_Hf": 0.71}, "V": {"effective_coordination_number": 3.78, "oxygen_bond_angstrom": 1.712, "share_of_its_oxygens_on_Si": 0.38, "share_of_its_oxygens_on_Hf": 0.75}}, "Si_O_Si_bridges": 42, "oxygens_on_one_Si": 12, "O_O_bonds": 0}, "structure_from_the_learned_potentials": {"cell_angstrom": [10.5, 10.5, 29.0], "elements": "O O O O O Si Si O O O O O O O Si O O Si O O O Si Si Si Si O O Si O O O Si O Si O O O O O O O Si O O O Si O Si O O Si Si O O Si O Si O O Si Si O O O Si O Si O O Si O Si O O O O Hf Hf O Hf Hf O O O O O O O O Hf O O Hf Hf O Hf O Hf Hf O O O Hf O Hf Hf O Hf O Hf O O O O Hf O Hf Hf O Hf O Hf O Hf O O O O O O O O O O O O O O O Hf Hf Hf O O O O O O In V In In O O In O O O V In O In O O O O", "tags": "0001000011000001111000010111010011111001001001101011111011010011100111102112122122111112222121222111112112221121221212221112111222121122212121121111111111111111111111", "positions_angstrom": [[8.595, 2.858, 5.069], [7.49, 2.323, 7.379], [4.572, 2.184, 7.663], [3.335, 9.402, 13.155], [8.938, 7.068, 8.32], [7.246, 3.088, 5.97], [4.482, 1.883, 6.074], [7.182, 4.684, 6.252], [7.919, 3.306, 11.94], [5.12, 10.385, 9.139], [0.291, 10.341, 7.733], [3.583, 8.041, 5.617], [9.866, 8.601, 6.027], [5.073, 6.066, 6.181], [10.054, 2.414, 5.671], [10.034, 4.603, 11.352], [1.832, 5.804, 11.776], [4.679, 1.507, 9.133], [2.313, 3.245, 11.886], [5.875, 2.416, 5.39], [7.478, 7.368, 6.219], [3.532, 6.531, 6.221], [8.811, 2.454, 8.301], [2.384, 9.621, 11.917], [6.568, 6.095, 6.756], [8.686, 3.673, 9.311], [1.515, 2.701, 16.406], [1.568, 1.954, 12.488], [2.935, 6.519, 7.742], [3.288, 4.762, 9.847], [10.207, 0.818, 5.333], [3.209, 9.513, 6.205], [4.263, 4.902, 12.295], [10.082, 8.71, 11.444], [4.632, 4.951, 18.062], [2.077, 0.685, 11.706], [8.966, 1.134, 9.224], [2.65, 5.409, 5.407], [6.499, 6.269, 8.377], [5.514, 2.336, 10.206], [4.184, 0.282, 5.829], [2.167, 3.931, 5.948], [0.934, 5.746, 9.347], [8.343, 9.506, 7.846], [10.048, 2.59, 7.281], [7.653, 6.82, 9.397], [10.47, 2.081, 12.455], [9.527, 10.202, 8.743], [7.788, 5.676, 10.539], [0.786, 3.398, 5.245], [2.937, 4.658, 11.423], [1.07, 1.421, 15.382], [10.104, 9.454, 10.024], [2.972, 9.09, 10.471], [0.47, 5.851, 10.898], [2.064, 4.099, 7.583], [3.515, 9.982, 9.222], [3.084, 1.065, 9.371], [1.741, 9.798, 5.609], [8.54, 4.278, 10.785], [8.673, 8.107, 7.051], [3.147, 9.31, 7.807], [10.062, 7.131, 11.142], [8.278, 9.976, 16.075], [7.184, 8.786, 11.783], [3.262, 2.797, 5.544], [2.335, 5.307, 8.653], [7.272, 8.161, 10.25], [6.319, 10.151, 12.009], [4.621, 3.97, 13.566], [8.737, 9.105, 12.232], [0.245, 10.005, 6.143], [3.92, 2.739, 23.864], [4.863, 2.789, 20.047], [5.95, 4.704, 14.164], [1.478, 2.738, 23.925], [9.017, 0.959, 19.871], [2.628, 4.488, 23.499], [9.128, 7.987, 21.911], [9.153, 2.849, 13.692], [0.039, 6.237, 22.401], [9.169, 9.743, 23.861], [5.016, 6.193, 20.239], [0.534, 4.171, 14.273], [2.485, 7.637, 17.856], [5.081, 9.692, 20.244], [4.882, 2.44, 13.299], [9.168, 2.742, 23.863], [6.727, 2.74, 23.918], [2.627, 0.988, 23.498], [6.408, 0.99, 22.1], [7.581, 1.643, 13.934], [7.874, 4.489, 23.492], [3.615, 4.552, 19.783], [1.478, 9.736, 23.924], [0.041, 2.739, 22.395], [9.13, 0.996, 21.907], [0.791, 2.886, 18.471], [3.498, 0.699, 19.826], [7.459, 8.024, 18.281], [2.344, 2.238, 19.49], [10.005, 1.625, 15.147], [2.627, 7.986, 23.501], [2.072, 4.501, 18.499], [0.994, 6.292, 18.535], [5.289, 6.24, 22.391], [6.404, 4.49, 22.101], [7.874, 7.989, 23.493], [6.339, 2.975, 16.249], [6.931, 0.807, 15.663], [3.88, 0.99, 21.913], [10.216, 8.007, 18.098], [6.728, 6.24, 23.916], [3.921, 9.742, 23.87], [8.957, 8.084, 19.78], [3.879, 7.994, 21.914], [3.544, 7.975, 19.761], [7.877, 0.99, 23.49], [1.156, 0.989, 22.109], [0.043, 9.737, 22.394], [10.289, 6.345, 20.192], [8.796, 4.501, 19.79], [2.43, 6.325, 20.064], [5.29, 2.739, 22.392], [7.787, 6.288, 20.08], [7.366, 4.563, 18.279], [10.292, 2.805, 20.253], [1.154, 4.49, 22.113], [1.48, 6.237, 23.931], [3.923, 6.24, 23.867], [10.154, 9.734, 20.32], [6.728, 9.74, 23.919], [4.955, 7.913, 18.196], [2.429, 9.602, 19.962], [9.125, 4.496, 21.908], [3.876, 4.494, 21.911], [9.169, 6.239, 23.872], [7.825, 2.622, 19.863], [1.156, 7.984, 22.112], [6.181, 9.619, 18.528], [5.289, 9.741, 22.395], [6.373, 6.309, 18.603], [1.415, 10.467, 16.102], [6.405, 7.991, 22.102], [6.301, 6.016, 16.408], [5.349, 10.15, 15.391], [6.742, 0.919, 17.749], [1.657, 5.62, 16.263], [6.328, 1.72, 11.987], [6.835, 4.549, 15.628], [3.888, 6.34, 16.679], [6.24, 2.821, 18.461], [1.988, 1.735, 14.094], [3.435, 4.294, 14.719], [10.039, 9.799, 17.036], [0.93, 8.97, 12.269], [4.176, 0.114, 17.987], [8.412, 4.359, 15.061], [1.773, 4.23, 15.331], [3.381, 9.496, 16.433], [7.721, 9.921, 19.809], [5.091, 8.719, 13.798], [3.859, 7.825, 15.328], [10.137, 1.122, 18.151], [10.116, 4.592, 18.248], [6.504, 7.723, 12.805]]}, "structure_after_r2SCAN": {"cell_angstrom": [10.5, 10.5, 29.0], "elements": "O O O O O Si Si O O O O O O O Si O O Si O O O Si Si Si Si O O Si O O O Si O Si O O O O O O O Si O O O Si O Si O O Si Si O O Si O Si O O Si Si O O O Si O Si O O Si O Si O O O O Hf Hf O Hf Hf O O O O O O O O Hf O O Hf Hf O Hf O Hf Hf O O O Hf O Hf Hf O Hf O Hf O O O O Hf O Hf Hf O Hf O Hf O Hf O O O O O O O O O O O O O O O Hf Hf Hf O O O O O O In V In In O O In O O O V In O In O O O O", "tags": "0001000011000001111000010111010011111001001001101011111011010011100111102112122122111112222121222111112112221121221212221112111222121122212121121111111111111111111111", "positions_angstrom": [[8.595, 2.858, 5.069], [7.49, 2.323, 7.379], [4.572, 2.184, 7.663], [3.419, 9.308, 13.169], [8.938, 7.068, 8.32], [7.246, 3.088, 5.97], [4.482, 1.883, 6.074], [7.182, 4.684, 6.252], [8.014, 3.274, 11.88], [5.176, 10.365, 9.101], [0.291, 10.341, 7.733], [3.583, 8.041, 5.617], [9.866, 8.601, 6.027], [5.073, 6.066, 6.181], [10.054, 2.414, 5.671], [10.078, 4.616, 11.434], [1.942, 5.789, 11.802], [4.73, 1.485, 9.114], [2.501, 3.257, 11.802], [5.875, 2.416, 5.39], [7.478, 7.368, 6.219], [3.532, 6.531, 6.221], [8.811, 2.454, 8.301], [2.506, 9.607, 11.914], [6.568, 6.095, 6.756], [8.779, 3.698, 9.292], [1.745, 2.762, 16.342], [1.785, 1.973, 12.434], [2.935, 6.519, 7.742], [3.368, 4.822, 9.804], [10.207, 0.818, 5.333], [3.209, 9.513, 6.205], [4.423, 4.932, 12.233], [10.166, 8.728, 11.439], [4.877, 5.01, 17.994], [2.349, 0.691, 11.724], [8.959, 1.134, 9.232], [2.65, 5.409, 5.407], [6.499, 6.269, 8.377], [5.583, 2.299, 10.187], [4.184, 0.282, 5.829], [2.167, 3.931, 5.948], [0.952, 5.704, 9.398], [8.343, 9.506, 7.846], [10.048, 2.59, 7.281], [7.666, 6.814, 9.381], [10.686, 2.073, 12.373], [9.527, 10.202, 8.743], [7.856, 5.687, 10.53], [0.786, 3.398, 5.245], [3.081, 4.693, 11.383], [1.283, 1.488, 15.32], [10.121, 9.432, 10.003], [3.073, 9.061, 10.469], [0.556, 5.839, 10.964], [2.064, 4.099, 7.583], [3.574, 9.963, 9.207], [3.142, 1.04, 9.367], [1.741, 9.798, 5.609], [8.612, 4.293, 10.764], [8.673, 8.107, 7.051], [3.147, 9.31, 7.807], [10.186, 7.14, 11.214], [8.567, 9.999, 15.986], [7.282, 8.745, 11.772], [3.262, 2.797, 5.544], [2.335, 5.307, 8.653], [7.32, 8.16, 10.236], [6.398, 10.109, 12.029], [4.829, 4.006, 13.493], [8.817, 9.103, 12.229], [0.245, 10.005, 6.143], [4.205, 2.772, 23.79], [5.161, 2.822, 19.982], [6.188, 4.714, 14.058], [1.763, 2.771, 23.851], [9.305, 0.979, 19.791], [2.912, 4.521, 23.425], [9.412, 8.02, 21.837], [9.36, 2.881, 13.562], [0.324, 6.27, 22.327], [9.453, 9.776, 23.787], [5.302, 6.224, 20.172], [0.788, 4.22, 14.205], [2.742, 7.697, 17.801], [5.378, 9.735, 20.17], [5.061, 2.466, 13.263], [9.452, 2.775, 23.789], [7.011, 2.773, 23.844], [2.911, 1.02, 23.424], [6.692, 1.023, 22.026], [7.821, 1.631, 13.83], [8.158, 4.522, 23.418], [3.879, 4.572, 19.705], [1.763, 9.769, 23.85], [0.326, 2.772, 22.321], [9.415, 1.029, 21.833], [1.066, 2.923, 18.412], [3.793, 0.752, 19.756], [7.73, 8.051, 18.204], [2.643, 2.302, 19.427], [10.221, 1.708, 15.077], [2.912, 8.019, 23.427], [2.336, 4.539, 18.431], [1.264, 6.33, 18.475], [5.574, 6.273, 22.317], [6.688, 4.523, 22.027], [8.159, 8.022, 23.419], [6.641, 3.003, 16.165], [7.22, 0.824, 15.578], [4.164, 1.023, 21.839], [10.476, 8.022, 18.031], [7.012, 6.273, 23.842], [4.205, 9.775, 23.796], [9.228, 8.116, 19.702], [4.163, 8.027, 21.84], [3.819, 8.017, 19.694], [8.161, 1.023, 23.416], [1.44, 1.022, 22.035], [0.327, 9.77, 22.32], [10.572, 6.371, 20.131], [9.066, 4.53, 19.728], [2.715, 6.36, 19.99], [5.574, 2.772, 22.318], [8.07, 6.329, 20.005], [7.61, 4.576, 18.273], [10.58, 2.832, 20.19], [1.438, 4.523, 22.039], [1.765, 6.27, 23.857], [4.208, 6.273, 23.793], [10.44, 9.763, 20.245], [7.013, 9.773, 23.845], [5.224, 7.952, 18.127], [2.73, 9.658, 19.906], [9.41, 4.528, 21.834], [4.161, 4.526, 21.837], [9.453, 6.272, 23.798], [8.11, 2.632, 19.805], [1.44, 8.017, 22.038], [6.465, 9.649, 18.446], [5.574, 9.773, 22.321], [6.645, 6.336, 18.528], [1.667, 10.539, 16.03], [6.69, 8.024, 22.028], [6.599, 6.0, 16.34], [5.614, 10.202, 15.341], [7.063, 0.932, 17.671], [1.911, 5.667, 16.193], [6.461, 1.691, 11.941], [7.101, 4.569, 15.504], [4.113, 6.361, 16.61], [6.534, 2.816, 18.385], [2.202, 1.827, 14.042], [3.695, 4.344, 14.688], [10.324, 9.811, 16.948], [1.004, 9.073, 12.245], [4.463, 0.172, 17.92], [8.673, 4.404, 14.923], [2.018, 4.274, 15.26], [3.637, 9.54, 16.395], [8.007, 9.947, 19.729], [5.263, 8.8, 13.738], [4.138, 7.868, 15.309], [10.428, 1.152, 18.074], [10.377, 4.613, 18.186], [6.62, 7.68, 12.792]]}, "run_times": ["melt and quench of 2 cells with the learned potential PET-MAD, 64 runs (166 atoms): 2,128 to 5,548 s each on 4 vCPUs (AMD EPYC, Intel Xeon).", "r²SCAN relaxation, 127 runs (166 atoms): 118 to 1,987 s each on 16 vCPUs (AMD EPYC, Intel Xeon).", "HSE06 single point, 4 runs (166 atoms): 522 to 996 s each on 16 vCPUs (AMD EPYC, Intel Xeon)."]}